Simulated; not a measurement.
{"formula": "Ca2AuN", "space_group": "Cmcm", "property": "shifts of the vibrations at Γ with pressure", "method": {"name": "harmonic modes at Γ, from force constants by perturbation theory in r²SCAN, in cells with 2% less and more volume, with the shape and atoms relaxed", "program": "The DFT code, with our own scripts for the modes and their slopes", "known_error": "In our only test on a metal, Sb, the slope was nearly twice the measured one, while in 14 insulators without moments, half of 62 measured slopes, all under 10 cm⁻¹ per GPa, were met within 0.4."}, "notes": ["A Grüneisen parameter is −d ln ν/d ln V, and a slope is that times the frequency over the bulk modulus, both at zero pressure and 0 K.", "Under 50 cm⁻¹ neither a Grüneisen parameter nor a slope counts as a value, since a small error in the forces can change them much.", "In our tests, two codes' Grüneisen parameters differed by up to 0.15 for lines above 170 cm⁻¹, and mostly by up to 0.4 for those from 90 to 150, and none under 90 was compared. For a line near 90 cm⁻¹ that pressure softens fast, they were −5.9 and −4.4.", "In our tests on 20 non-magnetic metals in r²SCAN, 1.5 times the k-points along each axis changed the highest line's Grüneisen parameter by 3% or less in 18, and by 10 and 14% in the other two.", "The k-points can move a metal's low modes far: in our tests a denser mesh raised one by half in one metal, and made a large imaginary one real in another.", "The values leave out spin–orbit coupling."], "caution": "Some of these results are doubtful; see the notes after them.", "structure": {"cell": {"a": 3.532, "b": 18.121, "c": 4.915}, "sites": [["Ca", "4c", 0, 0.1044, 0.25], ["Ca", "4c", 0, 0.2838, 0.25], ["Au", "4c", 0, 0.4596, 0.25], ["N", "4c", 0, 0.6933, 0.25]], "relaxed_in": "r²SCAN", "starting_structure": "a measured one from the Crystallography Open Database"}, "values": {"highest_mode_slope_cm-1_per_GPa": 7.5, "highest_mode_gruneisen_parameter": 1.04, "least_gruneisen_parameter_of_modes_from_50_cm-1": 0.14, "modes": [{"frequency_cm-1": 19, "symmetry": "B1g", "allowed_in": "Raman", "gruneisen_parameter": null, "slope_cm-1_per_GPa": null, "kinetic_energy_and_motion": "Au 100%"}, {"frequency_cm-1": 63, "symmetry": "B3u", "allowed_in": "infrared", "gruneisen_parameter": 2.4, "slope_cm-1_per_GPa": 2.3, "kinetic_energy_and_motion": "Ca 57%, Au 31%"}, {"frequency_cm-1": 72, "symmetry": "B1u", "allowed_in": "infrared", "gruneisen_parameter": 1.7, "slope_cm-1_per_GPa": 1.9, "kinetic_energy_and_motion": "Ca 57%, Au 31%"}, {"frequency_cm-1": 73, "symmetry": "Ag", "allowed_in": "Raman", "gruneisen_parameter": 2.2, "slope_cm-1_per_GPa": 2.5, "kinetic_energy_and_motion": "Au 99%"}, {"frequency_cm-1": 91, "symmetry": "B3g", "allowed_in": "Raman", "gruneisen_parameter": 0.8, "slope_cm-1_per_GPa": 1.1, "kinetic_energy_and_motion": "Au 86%"}, {"frequency_cm-1": 109, "symmetry": "B2u", "allowed_in": "infrared", "gruneisen_parameter": 2.6, "slope_cm-1_per_GPa": 4.3, "kinetic_energy_and_motion": "Ca 60%, Au 32%"}, {"frequency_cm-1": 136, "symmetry": "B1g", "allowed_in": "Raman", "gruneisen_parameter": 1.4, "slope_cm-1_per_GPa": 2.9, "kinetic_energy_and_motion": "Ca 89%"}, {"frequency_cm-1": 153, "symmetry": "B3g", "allowed_in": "Raman", "gruneisen_parameter": 1.8, "slope_cm-1_per_GPa": 4.3, "kinetic_energy_and_motion": "Ca 84%"}, {"frequency_cm-1": 169, "symmetry": "B3u", "allowed_in": "infrared", "gruneisen_parameter": 1.7, "slope_cm-1_per_GPa": 4.5, "kinetic_energy_and_motion": "Ca 99%"}, {"frequency_cm-1": 178, "symmetry": "Ag", "allowed_in": "Raman", "gruneisen_parameter": 1.3, "slope_cm-1_per_GPa": 3.5, "kinetic_energy_and_motion": "Ca 92%"}, {"frequency_cm-1": 181, "symmetry": "B1u", "allowed_in": "infrared", "gruneisen_parameter": 1.31, "slope_cm-1_per_GPa": 3.6, "kinetic_energy_and_motion": "Ca 98%"}, {"frequency_cm-1": 194, "symmetry": "B1g", "allowed_in": "Raman", "gruneisen_parameter": 0.14, "slope_cm-1_per_GPa": 0.4, "kinetic_energy_and_motion": "Ca 94%"}, {"frequency_cm-1": 255, "symmetry": "Ag", "allowed_in": "Raman", "gruneisen_parameter": 1.09, "slope_cm-1_per_GPa": 4.3, "kinetic_energy_and_motion": "Ca 98%"}, {"frequency_cm-1": 277, "symmetry": "B2u", "allowed_in": "infrared", "gruneisen_parameter": 1.06, "slope_cm-1_per_GPa": 4.5, "kinetic_energy_and_motion": "Ca 98%"}, {"frequency_cm-1": 282, "symmetry": "B3g", "allowed_in": "Raman", "gruneisen_parameter": 1.65, "slope_cm-1_per_GPa": 7.1, "kinetic_energy_and_motion": "Ca 94%; stretches Ca–N"}, {"frequency_cm-1": 297, "symmetry": "B1u", "allowed_in": "infrared", "gruneisen_parameter": 1.76, "slope_cm-1_per_GPa": 8.0, "kinetic_energy_and_motion": "N 82%, Ca 18%; stretches Ca–N"}, {"frequency_cm-1": 331, "symmetry": "B3u", "allowed_in": "infrared", "gruneisen_parameter": 1.35, "slope_cm-1_per_GPa": 6.8, "kinetic_energy_and_motion": "N 84%, Ca 16%; stretches Ca–N"}, {"frequency_cm-1": 334, "symmetry": "B1g", "allowed_in": "Raman", "gruneisen_parameter": 1.48, "slope_cm-1_per_GPa": 7.6, "kinetic_energy_and_motion": "N 84%, Ca 16%; stretches Ca–N"}, {"frequency_cm-1": 351, "symmetry": "B3g", "allowed_in": "Raman", "gruneisen_parameter": 0.56, "slope_cm-1_per_GPa": 3.0, "kinetic_energy_and_motion": "N 92%; stretches Ca–N"}, {"frequency_cm-1": 404, "symmetry": "B2u", "allowed_in": "infrared", "gruneisen_parameter": 1.01, "slope_cm-1_per_GPa": 6.3, "kinetic_energy_and_motion": "N 86%; stretches Ca–N"}, {"frequency_cm-1": 470, "symmetry": "Ag", "allowed_in": "Raman", "gruneisen_parameter": 1.04, "slope_cm-1_per_GPa": 7.5, "kinetic_energy_and_motion": "N 90%; stretches Ca–N"}], "bulk_modulus_GPa": 65, "percent_change_of_axes_for_1_percent_of_volume": {"a": 0.37, "b": 0.35, "c": 0.28}}, "ground_state": {"method": "r²SCAN", "program": "dft", "energy_above_hull_meV_per_atom": 0, "magnetic_order": "none"}, "notes_on_the_results": {"notes": ["If it's really a metal, free electrons largely hide the infrared lines.", "The lowest frequency is too near zero to tell whether the crystal would distort, since for such a vibration a real one under 20 cm⁻¹ can't be told from an imaginary one.", "In its harmonic spectrum, by frozen waves, a mode at Γ or on the zone's boundary is too soft, beside the calculation's noise, to be sure of its frequency or that it's real.", "The remaining notes are on the crystal's structure and ground state.", "The ground state's bands, in r²SCAN, touch or overlap only slightly, and that functional can close a real gap."]}, "run_times": {"this_property": ["r²SCAN relaxation in a fixed cell, 4 runs (8 atoms, 288 k-points): from 16 s (4 steps) to 44 s (3 steps) on 4 vCPUs (Intel Xeon), summing to 1.8 min.", "r²SCAN relaxation in a fixed cell, 4 runs (8 atoms, 288 k-points, 3 steps): 8 to 11 s each on 16 vCPUs (AMD EPYC), summing to 38 s.", "r²SCAN DFPT Γ-point phonons with their ground state, 3 runs (8 atoms, 560 k-points): 10 to 12 min each on 16 vCPUs (AMD EPYC), summing to 33 min.", "Together these used 9.2 vCPU-hours."]}}